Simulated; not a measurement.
{"formula": "BaYAgTeSe2", "space_group": "Cmcm", "property": "phonon spectrum", "method": {"name": "harmonic phonons by finite displacements in r²SCAN+rVV10", "program": "Our DFT code for the forces and phonopy 4.13 for the interpolation, with our own scripts for the force constants and sums", "known_error": "In our tests of r²SCAN, 11 of 136 crystals with a measured structure had an imaginary mode, and in 7 crystals whose lowest mode was at 20i to 73i cm⁻¹, VASP's lay within 9 cm⁻¹ of it."}, "notes": ["The force constants are from frozen waves at 6 distinct wavevectors, on a superlattice that is at least 8 Å across.", "The LO–TO splitting is from Born charges and ε∞ found by perturbation theory in our DFT code with r²SCAN.", "The optical frequencies at Γ are without the shift of the longitudinal modes.", "The zone's boundary is listed only where a wave doubles the cell.", "The dispersion's lines are in the reciprocal axes of the conventional cell, and run from Γ up to the wave that doubles the primitive cell. A point with * is interpolated, which is least sure for the lowest branches, and can make a real mode imaginary. At ζ = 0 the longitudinal modes have their shift for that direction. On a superlattice under 10 Å across, a low mode with * can be off by half or more, as one was in our test of HfVGe.", "A negative frequency is an imaginary one.", "Wavevectors q are in the reciprocal axes of the conventional cell. After ≡ comes the shortest equivalent one.", "The values leave out spin–orbit coupling.", "The remaining notes are on the crystal's structure and ground state.", "r²SCAN+rVV10 puts Cu's and Ag's filled d levels too high, so such a compound's gap is typically 0.6 to 1.1 eV too narrow, and can close.", "With spin–orbit coupling a gap in r²SCAN+rVV10 is usually too narrow, so it needn't be nearer the real one than the gap without."], "caution": "Some of these results are doubtful; see the notes after them.", "structure": {"cell": {"a": 4.293, "b": 14.589, "c": 11.178}, "sites": [["Ag", "4c", 0, 0.4723, 0.25], ["Ba", "4c", 0, 0.772, 0.25], ["Y", "4a", 0, 0, 0], ["Te", "4c", 0, 0.0909, 0.25], ["Se", "8f", 0, 0.3703, 0.0561]], "relaxed_in": "r²SCAN+rVV10", "starting_structure": "a calculated one from the Open Quantum Materials Database"}, "values": {"has_imaginary_modes": true, "most_imaginary_frequency_cm-1": -24, "most_imaginary_at": "q = (1, 0, 0) ≡ (0, 1, 0)", "highest_frequency_cm-1": 202, "optical_frequencies_at_gamma_cm-1": [25, 41, 46, 51, 55, 56, 66, 68, 77, 82, 85, 88, 94, 100, 110, 114, 117, 120, 123, 130, 138, 142, 143, 144, 145, 147, 150, 152, 163, 169, 175, 181, 187], "highest_longitudinal_frequency_at_gamma_cm-1": 202, "frequencies_at_zone_boundary_cm-1": {"q = (1, 0, 0) ≡ (0, 1, 0)": [-24, 37, 44, 46, 48, 49, 56, 58, 58, 59, 61, 67, 73, 79, 92, 92, 95, 109, 112, 114, 121, 122, 138, 143, 144, 144, 144, 145, 149, 152, 159, 163, 164, 175, 186, 200], "q = (0, 0, 1/2)": [-10, -10, 28, 28, 45, 45, 55, 55, 61, 61, 81, 81, 81, 81, 88, 88, 100, 100, 115, 115, 122, 122, 134, 134, 143, 143, 145, 145, 156, 156, 165, 165, 177, 177, 190, 190], "q = (1, 0, 1/2) ≡ (0, 1, 1/2)": [33, 33, 47, 47, 48, 48, 51, 51, 55, 55, 77, 77, 77, 77, 84, 84, 97, 97, 113, 113, 121, 121, 134, 134, 145, 145, 149, 149, 157, 157, 159, 159, 173, 173, 192, 192], "q = (1/2, 1/2, 1/2)": [41, 41, 46, 46, 55, 55, 61, 61, 80, 80, 86, 86, 94, 94, 102, 102, 115, 115, 120, 120, 129, 129, 135, 135, 147, 147, 152, 152, 154, 154, 158, 158, 164, 164, 174, 174], "q = (1/2, 1/2, 0)": [42, 43, 44, 45, 55, 57, 57, 59, 64, 82, 86, 91, 93, 97, 106, 109, 113, 115, 120, 120, 129, 130, 138, 140, 140, 145, 145, 149, 153, 155, 160, 162, 162, 165, 172, 175]}, "dispersion_cm-1": {"(ζ, 0, 0)": {"ζ = 0": [0, 0, 0, 25, 41, 46, 51, 55, 56, 66, 68, 77, 82, 85, 88, 94, 100, 110, 114, 117, 120, 130, 138, 142, 143, 143, 145, 147, 150, 152, 163, 169, 175, 181, 187, 190], "ζ = 1/2*": [43, 43, 45, 47, 55, 55, 57, 57, 62, 84, 87, 91, 93, 98, 106, 107, 113, 115, 120, 123, 129, 129, 138, 140, 140, 145, 145, 149, 153, 155, 161, 161, 163, 165, 173, 175], "ζ = 1": [-24, 37, 44, 46, 48, 49, 56, 58, 58, 59, 61, 67, 73, 79, 92, 92, 95, 109, 112, 114, 121, 122, 138, 143, 144, 144, 144, 145, 149, 152, 159, 163, 164, 175, 186, 200]}, "(0, ζ, 0)": {"ζ = 0": [0, 0, 0, 25, 41, 46, 51, 55, 56, 66, 68, 77, 82, 85, 88, 94, 110, 114, 117, 120, 120, 123, 130, 138, 142, 143, 144, 145, 150, 152, 152, 163, 169, 175, 187, 202], "ζ = 1/2*": [-17, 27, 31, 34, 44, 50, 50, 54, 57, 63, 67, 75, 76, 82, 90, 90, 109, 111, 113, 115, 120, 122, 135, 140, 143, 143, 144, 145, 148, 152, 158, 163, 165, 182, 182, 201], "ζ = 1": [-24, 37, 44, 46, 48, 49, 56, 58, 58, 59, 61, 67, 73, 79, 92, 92, 95, 109, 112, 114, 121, 122, 138, 143, 144, 144, 144, 145, 149, 152, 159, 163, 164, 175, 186, 200]}, "(0, 0, ζ)": {"ζ = 0": [0, 0, 0, 29, 41, 46, 51, 55, 56, 66, 68, 77, 82, 85, 94, 95, 100, 110, 114, 117, 120, 123, 130, 138, 143, 144, 145, 147, 150, 152, 163, 169, 175, 181, 187, 193], "ζ = 1/4*": [-10, 15, 17, 29, 37, 50, 53, 55, 56, 66, 69, 78, 83, 84, 91, 97, 97, 104, 114, 117, 121, 123, 131, 137, 143, 143, 144, 147, 151, 155, 163, 168, 176, 180, 188, 192], "ζ = 3/8*": [-12, 8, 22, 33, 38, 49, 55, 55, 58, 64, 74, 80, 83, 84, 89, 91, 98, 101, 115, 116, 121, 122, 132, 135, 143, 143, 144, 146, 154, 156, 164, 167, 176, 179, 188, 191], "ζ = 1/2": [-10, -10, 28, 28, 45, 45, 55, 55, 61, 61, 81, 81, 81, 81, 88, 88, 100, 100, 115, 115, 122, 122, 134, 134, 143, 143, 145, 145, 156, 156, 165, 165, 177, 177, 190, 190]}}, "density_of_states": {"bin_width_cm-1": 20, "percent_of_modes": [1, 4, 17, 7, 14, 10, 12, 19, 13, 2, 0], "percent_imaginary": 0.2}, "mean_frequency_cm-1": null, "zero_point_energy_meV_per_atom": null, "vibrational_entropy_J_per_K_mol_atoms": null, "isochoric_heat_capacity_J_per_K_mol_atoms": null}, "ground_state": {"method": "r²SCAN+rVV10", "program": "our DFT code", "energy_above_hull_meV_per_atom": 68, "magnetic_order": "none"}, "notes_on_the_results": {"notes": ["There are imaginary modes at 2 of the 6 wavevectors that were calculated. The lowest calculated mode is 24i cm⁻¹ at the zone-boundary point q = (1, 0, 0) ≡ (0, 1, 0). It has 30% of its kinetic energy on Ba, 24% on Se, 20% on Te, 16% on Y and 10% on Ag, and moves the atoms mostly along c. Ba moves furthest. So the crystal would probably distort at 0 K, unless zero-point motion prevents it. Heat can make such a structure stable, which harmonic phonons can't show.", "The sums over the modes don't count as values, since they need every mode to be real. With every imaginary mode, which is 0.2% of all, taken as a real one of the same size, the sums over the zone give a mean frequency of 109 cm⁻¹, a zero-point energy of 20.3 meV per atom, and at 298 K an entropy of 44.1 and a heat capacity of 24.3 J/(K·mol of atoms)."]}, "run_times": {"this_property": ["Our DFT code, r²SCAN+rVV10 single point (12 atoms, 96 k-points): 22 s on 4 vCPUs (AMD EPYC).", "Our DFT code, r²SCAN+rVV10 single point, 56 runs: from 14 s (12 atoms, 96 k-points) to 50 s (24 atoms, 48 k-points) on 16 vCPUs (AMD EPYC), summing to 31 min.", "Our DFT code, r²SCAN DFPT permittivity and Born charges with their ground state (12 atoms, 80 k-points, 240-point k-mesh for the density and further k-points of its own for the field's response): 75 s on 16 vCPUs (AMD EPYC).", "phonopy, phonon spectrum and thermal properties from given force constants (12 atoms): 4 s on 4 vCPUs (AMD EPYC).", "phonopy, phonon density of states from given force constants (12 atoms): 3 s on 4 vCPUs (AMD EPYC).", "phonopy, phonon dispersion from given force constants (12 atoms): 2 s on 4 vCPUs (AMD EPYC).", "Together these used 8.6 vCPU-hours."]}}